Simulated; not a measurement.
{"formula": "K2GaAlTe4", "space_group": "I-4", "property": "spin–orbit splittings at the band edges", "method": {"name": "r²SCAN with spin–orbit coupling", "program": "dft", "known_error": "In our tests on 11 semiconductors with no atom heavier than tellurium, r²SCAN's split-off energies were typically 5% under the measured ones (in Carrier and Wei, arXiv:cond-mat/0403409), while its gaps are usually too narrow, and its spin splittings have had only one test against measurement (Sakano et al., arXiv:1205.3005)."}, "notes": ["The bands, and so the gap, were made self-consistent with spin–orbit coupling, with no atom moved.", "Coordinates of k are in the reciprocal axes of the conventional cell.", "The remaining notes are on the crystal's structure and ground state.", "The gap in r²SCAN+rVV10 is typically 20 to 30% too narrow, by our tests."], "caution": "Some of these results are doubtful; see the notes after them.", "structure": {"cell": {"a": 7.858, "c": 9.098}, "sites": [["K", "2a", 0, 0, 0], ["K", "2c", 0, 0.5, 0.25], ["Ga", "2b", 0, 0, 0.5], ["Al", "2d", 0, 0.5, 0.75], ["Te", "8g", 0.1661, 0.2483, 0.6288]], "relaxed_in": "r²SCAN+rVV10", "starting_structure": "a calculated one from the Alexandria database"}, "values": {"r²SCAN_gap_without_the_coupling_eV": 1.95, "r²SCAN_gap_with_the_coupling_eV": 1.84, "valence_top_at": "near k = (0.04, 0, 0)", "conduction_bottom_at": "near k = (0.13, 0.04, 1)", "valence_spin_splitting_meV": 24, "valence_spin_splitting_coefficient_α_eV_Å": 0.36, "conduction_spin_splitting_meV": 37, "conduction_spin_splitting_coefficient_α_eV_Å": 0.17}, "ground_state": {"method": "r²SCAN+rVV10", "program": "dft", "energy_above_hull_meV_per_atom": 50, "magnetic_order": "none"}, "notes_on_the_results": {"notes": ["Without the coupling, the valence edge at Γ has three levels within 820 meV. With it, the second pair of levels there lies 684 meV lower than the first, and the third 1.09 eV lower. The closest fit to one threefold level has a split-off energy of 516 meV. That doesn't count as a value, since levels so far apart may be unrelated, and fit by chance.", "Without the coupling, the conduction edge isn't a threefold level that lies clear of the other bands, so it gets no split-off energy.", "Spins at the valence edge: the band's two branches lie 24 meV apart. The edge lies 0.033 Å⁻¹ from Γ, where time reversal makes them meet, and 5.2 meV higher than the band there. Near Γ they part by 2αk, with a linear coefficient α of 0.36 eV Å across [0 0 1] and next to nothing along it. The spins turn the opposite way to k as k goes round the point, in Dresselhaus's pattern. Their component along any one axis makes up at most 50% of their squared length, with each direction of k weighted by its splitting squared. Rashba's pattern makes up 0% of the spins' squared length, with the same weights.", "Spins at the conduction edge: the band's two branches lie 37 meV apart. The edge lies 0.105 Å⁻¹ from the zone-boundary point k = (0, 0, 1), where time reversal makes them meet, and 12 meV lower than the band there. Near that point they part by 2αk, with a linear coefficient α of 0.17 eV Å across [0 0 1] and next to nothing along it. The spins turn the opposite way to k as k goes round the point, in Dresselhaus's pattern. Their component along any one axis makes up at most 50% of their squared length, with each direction of k weighted by its splitting squared. Rashba's pattern makes up 0% of the spins' squared length, with the same weights."]}, "run_times": {"this_property": ["r²SCAN single point, 2 runs (8 atoms): 5 s (32 k-points) and 8 s (128 k-points) on 4 vCPUs (AMD EPYC).", "r²SCAN single point with band energies, 2 runs (8 atoms, 32 k-points): 13 s (bands at 6 k-points) and 36 s (bands at 44 k-points) on 4 vCPUs (Intel Xeon).", "r²SCAN+SOC single point with band energies (8 atoms, 32 k-points, with a search for the band edges over many further k-points): 31 s on 16 vCPUs (Intel Xeon).", "Together these used 12 vCPU-minutes."]}}